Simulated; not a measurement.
{"formula": "Ta2VO6", "space_group": "P4_2/mnm", "property": "altermagnetism and spin splitting", "method": {"name": "r²SCAN+U (U = 1 eV on V)", "program": "dft", "known_error": "Its classing of a given order agreed with a second analysis for all 137 antiferromagnets in our tests, so it is as sure as the calculated order and structure."}, "notes": ["These values belong to the calculated collinear order, which may well not be the real one, and another order would have others.", "In the calculated order, spins are opposed in half of the V–V pairs at 4.78 Å and in half at 5.69 Å. The real crystal's pattern can be another.", "The values leave out spin–orbit coupling.", "The remaining notes are on the crystal's structure and ground state.", "In our tests on oxides, the gap in r²SCAN with a U missed measured ones by 0.5 eV on average, and was about as often too wide as too narrow.", "r²SCAN+U can choose the wrong magnetic order, or give one to a crystal that really has none."], "caution": "The crystal's structure or ground state is in some doubt; see the notes after the results.", "values": {"is_altermagnet": false, "largest_spin_moment_within_a_sphere_μB": 2.15, "best_other_order_less_best_altermagnet_meV_per_magnetic_atom": -6.8}, "structure": {"cell": {"a": 4.778, "c": 9.149}, "sites": [["Ta", "4e", 0, 0, 0.3306], ["V", "2a", 0, 0, 0], ["O", "4f", 0.313, 0.313, 0], ["O", "8j", 0.2951, 0.2951, 0.3233]], "relaxed_in": "r²SCAN+U (U = 1 eV on V)", "starting_structure": "a measured one from the Crystallography Open Database"}, "ground_state": {"method": "r²SCAN+U", "program": "dft", "energy_above_hull_meV_per_atom": 0, "magnetic_order": "antiferromagnetic"}, "notes_on_the_results": {"notes": ["It isn't an altermagnet, since a translation takes one spin's atoms to the other's, which makes the two spins' bands the same at every k-point. Of the orders that were searched, the best altermagnet lies 6.8 meV per V higher.", "The remaining notes are on the crystal's structure and ground state.", "Its volume ends 5% larger than in the measured structure from which it began, which is beyond the usual error.", "The lowest calculated mixture of competing phases rests on the fitted energy of V, with which that metal's compounds are usually off by 0.1 eV for each of its atoms, and seldom by over 0.3. Alloys and other metal-rich compounds of V are left out in r²SCAN+U, and one of them might lower the mixture."]}}